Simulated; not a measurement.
{"material": "amorphous Si₇₆Ba₁₄Al₁₀ oxynitride with 16% N", "nominal_atomic_percent": {"Al": 3.74, "Ba": 5.23, "N": 10.02, "O": 52.61, "Si": 28.4}, "how_its_cells_were_made": "The learned potential PET-MAD-S 1.6 cooled 6 melts of about 101 atoms (starting temperature 3800 to 4500 K) at 83 to 99 K/ps, with its pressure corrected to DFT's, to 45% of their starting temperature, and then to 300 K in a few ps. VASP, in r²SCAN+rVV10 without spin, then relaxed each glass's atoms and volume at 0 K. Springs kept the hot anions from pairing. So fast a quench leaves more disorder than a real glass has, and the composition may really crystallise or unmix.", "cell": "Number 6 of 6. One cell's values scatter about the glass's.", "atoms_in_the_cell": {"Al": 4, "Ba": 5, "N": 10, "O": 54, "Si": 29}, "structure": {"method": "A learned potential's quench, last relaxed in r²SCAN+rVV10 by our DFT code.", "cubic_cell_side_angstrom": 11.24, "positions_angstrom": {"Al": [[3.06, 5.61, 7.24], [5.82, 10.11, 4.74], [2.35, 0.5, 6.3], [0.34, 10.27, 11.01]], "Ba": [[6.55, 7.28, 2.88], [8.2, 0.9, 9.06], [3.71, 0.83, 2.48], [10.75, 3.41, 6.12], [8.54, 8.31, 10.09]], "N": [[1.17, 2.79, 0.39], [9.53, 2.12, 0.63], [3.54, 1.63, 7.16], [7.75, 4.25, 7.27], [9.45, 5.97, 5.84], [4.51, 5.95, 6.16], [5.36, 11.11, 0.62], [11.23, 6.93, 9.15], [0.97, 11.14, 7.33], [4.32, 10.08, 9.4]], "O": [[10.31, 1.8, 7.98], [1.64, 6.64, 6.75], [3.91, 3.44, 5.11], [6.1, 0.67, 4.55], [3.56, 5.82, 8.85], [3.35, 3.47, 9.94], [2.23, 5.7, 4.37], [9.32, 6.4, 3.04], [7.24, 9.74, 5.74], [3.55, 8.05, 10.94], [8.71, 11.14, 4.15], [0.15, 7.14, 4.43], [1.96, 10.1, 10.53], [5.34, 10.88, 7.11], [3.21, 10.76, 5.11], [5.26, 8.23, 7.61], [6.95, 6.82, 6.04], [10.12, 6.38, 0.35], [8.38, 4.05, 9.96], [8.15, 2.2, 5.39], [4.69, 5.27, 3.5], [9.72, 10.34, 6.38], [2.22, 4.11, 6.99], [5.85, 4.6, 9.47], [11.02, 8.65, 0.03], [2.32, 8.37, 8.55], [0.15, 0.17, 1.05], [0.15, 8.56, 6.95], [6.11, 9.89, 2.94], [8.63, 4.63, 1.33], [7.86, 6.28, 8.47], [3.32, 1.15, 10.95], [10.7, 11.04, 9.64], [1.51, 6.44, 0.16], [5.19, 8.41, 4.96], [1.72, 2.0, 5.47], [0.28, 2.41, 2.6], [4.13, 5.53, 0.1], [2.47, 8.28, 4.83], [7.03, 9.86, 8.87], [6.22, 2.16, 7.14], [2.39, 10.03, 2.73], [7.94, 11.05, 1.11], [7.17, 2.47, 0.42], [1.38, 1.73, 9.24], [9.14, 8.48, 4.48], [7.76, 1.87, 2.83], [6.92, 8.65, 0.82], [2.55, 4.13, 2.37], [0.05, 4.9, 2.12], [0.68, 10.14, 4.88], [6.36, 4.06, 5.06], [5.38, 1.18, 9.28], [3.19, 6.78, 2.08]], "Si": [[8.1, 5.93, 6.79], [11.16, 1.73, 1.1], [4.61, 0.22, 10.44], [7.62, 1.1, 4.25], [3.07, 6.74, 0.45], [5.56, 9.7, 8.27], [7.36, 4.75, 8.88], [0.94, 7.65, 8.03], [1.08, 3.67, 1.87], [9.88, 5.6, 1.74], [0.22, 0.81, 8.55], [1.58, 7.0, 5.1], [8.71, 9.88, 5.2], [2.99, 9.13, 9.83], [4.24, 4.82, 9.87], [4.88, 4.72, 5.05], [7.07, 3.14, 6.2], [6.49, 10.12, 1.33], [5.43, 7.42, 6.22], [2.31, 2.32, 10.41], [2.18, 9.78, 4.25], [9.79, 6.98, 4.56], [0.08, 10.07, 6.4], [3.14, 5.5, 3.05], [2.87, 2.86, 6.23], [5.03, 1.16, 7.65], [8.07, 1.39, 1.33], [8.48, 3.45, 0.22], [0.15, 7.13, 10.78]]}}, "density": {"method": "The volume that VASP's r²SCAN+rVV10 gave after the learned potential's quench.", "known_error": "It was 4% from the measured density (root mean square) in 45 oxide glasses and dense films.", "g_per_cm3": 3.06}, "thermal_conductivity": {"method": "Calculated by the harmonic theory of Allen and Feldman, in r²SCAN+rVV10 without spin, by our plane-wave PAW DFT code. That relaxed the cell's atoms again at its volume, to 0.003 eV/Å, and found its force constants by perturbation theory, at 500 eV and Γ. They were interpolated to 4×4×4 wavevectors, with the long-ranged forces of the Born charges. A mode's diffusivity sums its couplings to the others by the heat flux, and we gave that sum's delta function a Gaussian's standard deviation of 1.4 meV, which is four spacings of the lower half of the modes. The modes have Bose–Einstein statistics, and the structure is frozen at every temperature. Anharmonicity, the long free paths of sound waves, any electrons' heat and a film's interfaces are left out.", "known_error": "It usually reads low, and it failed its check on films. For about 55 bulk oxide glasses at room temperature, it gave a median 0.8 of the measured value, and 0.65 to 1.1 for eight in ten. About a quarter of those were measured as diffusivities, which we multiplied by our own heat capacities. For 19 oxide and nitride films the median was 0.8 too, but that range was 0.5 to 1.6, and it predicted the changes between one laboratory's films no better than assuming none. In–Zn and In–Ga–Zn oxides read 0.45 to 0.75, and no oxide of Hf or Zr could be checked. Other temperatures are nearly unchecked, and the cold values can be much lower still, as Si₃N₄'s was at 100 K.", "at_300_k_w_per_m_k": 0.841, "along_x_y_and_z_at_300_k_w_per_m_k": [0.735, 0.993, 0.794], "by_temperature_w_per_m_k": {"100 K": 0.387, "150 K": 0.559, "200 K": 0.682, "250 K": 0.773, "300 K": 0.841, "400 K": 0.934, "500 K": 0.992, "600 K": 1.03}}, "dielectric_response": {"method": "Perturbation theory in r²SCAN+rVV10 by our DFT code, on a shifted 2×2×2 mesh, with the ions' part from the harmonic modes at Γ. One soft mode can dominate that part in a cell.", "known_error": "These weren't themselves checked against measurements. In 356 oxide cells both constants were a median 2% above those of a method in VASP, whose static constant erred by about 25% against measured oxides. That one was 1.6 to 1.8 times too high for five of nine films with much La or Zr, and only 0.4 to 0.6 of the four highest measured constants, those of Nb₂O₅, SrTa₂O₆, LaLuO₃ and a bismuth borate.", "electronic_dielectric_constant": 2.65, "static_dielectric_constant": 7.11, "mean_born_charges_e": {"Al": 2.69, "Ba": 2.61, "N": -2.04, "O": -1.76, "Si": 3.16}}, "run_times": ["r²SCAN+rVV10 relaxation, perturbation theory with a field and Allen–Feldman sums in our DFT code (102 atoms): 539 s on 16 vCPUs (AMD EPYC)."]}